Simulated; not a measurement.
{"formula": "SnO", "space_group": "P4/nmm", "property": "relaxed structure and ground state", "method": {"name": "r²SCANh", "program": "dft", "in_general": "The crystal is relaxed with density functional theory in a plane-wave PAW code, using r²SCANh, a hybrid of r²SCAN with a tenth of exact exchange, with spin. DFT starts from a learned potential's guess (PET-MAD or PET-OMat) where that lies near the starting structure, and from the starting structure too where the guess goes far. A few collinear magnetic orders are tried wherever a moment survives, and the relaxation keeps the starting symmetry unless such an order lowers it. All this is at 0 K, for perfectly ordered crystals, without zero-point energy, spin–orbit coupling, a Hubbard U or long-range dispersion forces. Here r²SCAN relaxes each crystal first and searches its magnetic orders. r²SCANh then relaxes it again on a coarser k-mesh, and its energy is corrected to the usual mesh by the change that r²SCAN shows between the two. That leaves an error of about 2 meV per atom in an insulator, and up to 20 in a metal. Where both functionals give a crystal no moments and a gap of over 0.15 eV, and r²SCAN shows that the coarser mesh displaces its structure, that is corrected in the same way."}, "values": {"volume_Å3_per_atom": 17.84, "density_g_per_cm3": 6.27, "formation_energy_eV_per_atom": -1.333, "band_gap_eV": 0.78, "least_direct_gap_eV": 2.87, "magnetic_order": "none"}, "structure": {"origin_choice": 2, "cell": {"a": 3.793, "c": 4.96}, "sites": [["Sn", "2c", 0.25, 0.25, 0.2306], ["O", "2a", 0.75, 0.25, 0]], "relaxed_in": "r²SCANh", "starting_structure": "a measured one from the Crystallography Open Database", "before_relaxation": {"space_group": "P4/nmm", "origin_choice": 2, "cell": {"a": 3.799, "c": 4.841}, "sites": [["Sn", "2c", 0.25, 0.25, 0.2369], ["O", "2a", 0.75, 0.25, 0]]}}, "measured": ["Measured at an unlisted temperature: a = 3.799 Å and c = 4.841 Å (Izumi, Journal of Solid State Chemistry, 1981; COD 1100021). The relaxed volume is 2.1% larger. In the measured cell, the relaxed fractional coordinates put every atom within 0.03 Å of its measured place."], "notes_on_the_results": {"notes": ["Relaxed SnO: space group P4/nmm, 4 atoms in the primitive cell, 17.84 Å³ per atom, 6.27 g/cm³", "Neighbours: Sn has 4 O at 2.21 Å [SnO₄, all to one side, with angles of 75 and 118°]. O has 4 Sn at 2.21 Å. The shortest Sn–Sn distance is 3.52 Å.", "The strongest bonds, judged by their lengths, form layers, and the shortest contact between those is Sn–Sn at 3.79 Å.", "Formation energy: −1.333 eV per atom, from grey Sn (space group Fd-3m) and O₂ molecules.", "Magnetism: no moments.", "r²SCAN had relaxed the crystal to 17.90 Å³ per atom.", "Band gap (r²SCANh): 0.78 eV, indirect, from Γ to M. The least direct gap is 2.87 eV, at a point near k = (0, 0, 0.1). On this structure r²SCAN's gap is 0.38 eV, and its least direct gap is 2.36 eV. Here k is in the reciprocal axes of the conventional cell."]}, "run_times": {"this_calculation": ["r²SCAN single point, 5 runs (4 atoms): from 4 s (108 k-points, spin-polarised) to 5 s (150 k-points, spin-polarised, light settings) on 4 vCPUs (AMD EPYC), summing to 21 s.", "r²SCAN relaxation, 2 runs (4 atoms): 5 s (490 k-points, 2 steps) and 8 s (256 k-points, 7 steps) on 4 vCPUs (AMD EPYC).", "r²SCANh relaxation (4 atoms, 108 k-points, 5 steps): 9 s on 16 vCPUs (AMD EPYC).", "r²SCAN single point with band energies, 3 runs (4 atoms, 288 k-points): from 3 s (bands at 10 k-points) to 7 s (bands at 160 k-points) on 4 vCPUs (AMD EPYC), summing to 15 s.", "r²SCANh single point (4 atoms, 216 k-points): 9 s on 16 vCPUs (Intel Xeon).", "r²SCANh single point with band energies (4 atoms, 216 k-points, bands at 1 k-point): 6 s on 16 vCPUs (AMD EPYC).", "Together these used 9.7 vCPU-minutes."]}}